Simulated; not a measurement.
{"formula": "Ba2CuO3", "space_group": "Immm", "property": "electric field gradients and quadrupole couplings", "method": {"name": "r²SCAN", "program": "dft", "known_error": "In our tests on 74 crystals, none a known magnet or with a U, 83 quadrupole couplings lay typically 10% from the measured ones, but small ones can be far off, and in four salts with nearly degenerate d orbitals Fe's Mössbauer splittings were mostly 1.6 to 3 times too large."}, "notes": ["The gradients are for atoms at rest. Vzz is the tensor's principal value of largest size. A coupling is the size of eQVzz/h, for the isotope's tabulated quadrupole moment Q (Stone, IAEA, INDC(NDS)-0833, 2021). A site's number counts its element's sites in the structure's order.", "The gradients are those of the magnetic state, whose order, uneven filling of the orbitals or slight distortion can give a site a gradient or an asymmetry that the structure's symmetry forbids. Where it makes a site's atoms differ, the largest is given. An NQR line leaves out the hyperfine field of that order, which would split it.", "The remaining notes are on the crystal's structure and ground state.", "r²SCAN can choose the wrong magnetic order, or give one to a crystal that really has none."], "caution": "The crystal's structure or ground state is in some doubt; see the notes after the results.", "structure": {"cell": {"a": 3.802, "b": 4.105, "c": 13.09}, "sites": [["Ba", "4i", 0, 0, 0.3544], ["Cu", "2a", 0, 0, 0], ["O", "2d", 0.5, 0, 0.5], ["O", "4i", 0, 0, 0.1469]], "relaxed_in": "r²SCAN", "starting_structure": "a calculated one from the Materials Project"}, "values": {"sites": {"Ba": {"Vzz_1e21_V_per_m2": -6.58, "asymmetry": 0.27, "isotope": "137Ba", "quadrupole_coupling_size_MHz": 37.6, "highest_NQR_line_MHz": 19.0}, "Cu": {"Vzz_1e21_V_per_m2": -3.88, "asymmetry": 0.2, "Vzz_axis": "along c (towards a neighbouring O)", "isotope": "63Cu", "quadrupole_coupling_size_MHz": 20.7, "highest_NQR_line_MHz": 10.4}, "O1": {"Vzz_1e21_V_per_m2": 12.8, "asymmetry": 0.41, "isotope": "17O", "quadrupole_coupling_size_MHz": 7.9, "highest_NQR_line_MHz": 2.3}, "O2": {"Vzz_1e21_V_per_m2": 7.26, "asymmetry": 0.45, "isotope": "17O", "quadrupole_coupling_size_MHz": 4.5, "highest_NQR_line_MHz": 1.3}}}, "ground_state": {"method": "r²SCAN", "program": "dft", "energy_above_hull_meV_per_atom": 0, "magnetic_order": "antiferromagnetic"}, "notes_on_the_results": {"notes": ["By Löwdin's projections, Cu's d orbitals hold 9.37 electrons, and dxy + dx²−y² − (dxz + dyz)/2 − dz² is +0.25, with z along the axis of Vzz. These counts move charge from anions to cations, so they compare only between sites with like neighbours, and to about 0.03 electron. A positive imbalance makes Vzz more positive, but uneven p orbitals, which aren't counted, often outweigh it.", "The remaining notes are on the crystal's structure and ground state.", "Without a U, the gap in r²SCAN of a compound with moments on an open d shell can be several times too narrow."]}, "run_times": {"this_property": ["r²SCAN single point with electric field gradients (12 atoms, 200 k-points, spin-polarised): 14 s on 16 vCPUs (AMD EPYC).", "r²SCAN single point (12 atoms, 200 k-points, spin-polarised): 42 s on 16 vCPUs (AMD EPYC).", "Together these used 15 vCPU-minutes."]}}